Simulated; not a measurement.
{"formula": "Ca2SnSe4", "space_group": "Pnma", "property": "relaxed structure and formation energy", "method": {"name": "r²SCAN+rVV10", "program": "dft"}, "notes": ["A learned potential took the relaxation's first steps, and DFT finished it. No distortion of lower symmetry was looked for, except any that an order of spins or orbitals brings, so the crystal may be unstable against one.", "The values with spin–orbit coupling rest on a further run, with no atom moved. All the others leave it out.", "The hull is built from a list of measured and predicted phases of these elements, in the same method. Most of those were relaxed by a learned potential and then loosely by DFT, which in a few left the potential's cell as it was.", "A label such as Ca1 counts that element's sites, in the structure's order.", "The formation energy is relative to fcc Ca, grey Sn and trigonal Se.", "The gap in r²SCAN+rVV10 is typically 20 to 30% too narrow, by our tests.", "With spin–orbit coupling a gap in r²SCAN+rVV10 is usually too narrow, so it needn't be nearer the real one than the gap without."], "caution": "Some of these results are doubtful; see the notes after them.", "structure": {"cell": {"a": 14.447, "b": 8.51, "c": 6.826}, "sites": [["Ca", "4a", 0, 0, 0], ["Ca", "4c", 0.2292, 0.25, 0.4889], ["Sn", "4c", 0.4084, 0.25, 0.9095], ["Se", "4c", 0.0688, 0.25, 0.7446], ["Se", "4c", 0.4072, 0.25, 0.2755], ["Se", "8d", 0.1709, 0.519, 0.2432]], "relaxed_in": "r²SCAN+rVV10", "before_relaxation": {"source": "a guess, made by putting other elements into another crystal's structure, and relaxing or resizing it with learned potentials", "space_group": "Pnma", "cell": {"a": 14.525, "b": 8.633, "c": 6.802}, "sites": [["Ca", "4a", 0, 0, 0], ["Ca", "4c", 0.2279, 0.25, 0.4918], ["Sn", "4c", 0.4071, 0.25, 0.9111], ["Se", "4c", 0.067, 0.25, 0.745], ["Se", "4c", 0.407, 0.25, 0.2785], ["Se", "8d", 0.1713, 0.5205, 0.2459]]}}, "values": {"formation_energy_eV_per_atom": -1.489, "energy_above_hull_meV_per_atom": 37, "cohesive_energy_eV_per_atom": 4.16, "band_gap_eV": 2.09, "gap_is_direct": false, "least_direct_gap_eV": 2.12, "density_g_per_cm3": 4.07, "volume_Å3_per_atom": 29.97, "magnetic_order": "none", "formation_energy_with_spin_orbit_eV_per_atom": -1.486, "band_gap_with_spin_orbit_eV": 1.98, "least_direct_gap_with_spin_orbit_eV": 2.0, "dimensions_of_bonding": 3, "is_polar": false, "nearest_neighbours_Å": {"Sn–Se": 2.5, "Ca–Se": 2.9}, "neighbours": {"Ca1": "6 Se (2 at 2.92, 2 at 2.94 and 2 at 2.98 Å) [CaSe₆ octahedron, angles 83 to 97°]", "Ca2": "6 Se (1 at 2.90, 3 at 2.96 and 2 at 2.99 Å) [CaSe₆ octahedron, angles 82 to 101°]", "Sn": "4 Se (1 at 2.50, 2 at 2.54 and 1 at 2.55 Å) [SnSe₄ tetrahedron, angles 101 to 116°]", "Se1": "1 Sn at 2.55 Å and 3 Ca (1 at 2.90 and 2 at 2.92 Å)", "Se2": "1 Sn at 2.50 Å and 3 Ca (2 at 2.94 and 1 at 2.96 Å)", "Se3": "1 Sn at 2.54 Å and 3 Ca (1 at 2.96, 1 at 2.98 and 1 at 2.99 Å)"}, "shortest_distances_of_other_pairs_Å": {"Ca–Sn": 3.75}, "lowest_mixture_of_other_formulas": [{"formula": "CaSe", "space_group": "Fm-3m", "share_of_atoms": 0.571, "formation_energy_eV_per_atom": -2.337, "structure_is_from": "the Materials Project"}, {"formula": "SnSe2", "space_group": "P-3m1", "share_of_atoms": 0.429, "formation_energy_eV_per_atom": -0.443, "structure_is_from": "the Materials Project"}], "energy_above_that_mixture_meV_per_atom": 37}, "notes_on_the_results": {"notes": ["Through its 6 Se, Ca1 shares edges with 4 Ca and 2 Sn, and corners with 4 Ca (Ca–Se–Ca 121 to 129°) and 2 Sn. Through its 6 Se, Ca2 shares edges with 2 Ca and 1 Sn, and corners with 8 Ca (Ca–Se–Ca 121 to 134°) and 4 Sn. Through its 4 Se, Sn shares edges with 3 Ca, and corners with 6 Ca.", "Learned potentials relaxed some other structures of this formula and put them higher, and DFT didn't calculate them. The nearest is in space group P2_1/c, and is estimated to lie about 80 meV per atom higher.", "The relaxed crystal is itself among the listed phases, one built by analogy with a form of Ca₂SiSe₄.", "No moments survive from a start with parallel spins.", "The band gap is indirect, from Γ to a point near k = (0, 0, 0.39). The least direct gap lies at Γ. Here k is in the reciprocal axes of the conventional cell.", "Its band edges weren't searched for again with spin–orbit coupling, so its gap with that may be too wide."], "on_the_method": {"known_error": "On compounds with a large volume per atom in our tests, it missed measured formation enthalpies by 0.06 eV per atom and volumes by 1.7% on average. Its competing phases and elements may have used any of our builds. Put on one zero, their energies agreed within 0.13 meV per atom in nine of ten, but about one magnetic run in fifty ended in another state."}}, "run_times": {"relaxation_and_ground_state": ["The learned potential PET-MAD, first guess at the structure, which DFT may not use (28 atoms): 13 s on 4 vCPUs (AMD EPYC).", "r²SCAN+rVV10 single point, 2 runs (28 atoms): 16 s (12 k-points, spin-polarised) and 16 s (48 k-points) on 16 vCPUs (AMD EPYC).", "r²SCAN+rVV10 single point (28 atoms, 8 k-points): 18 s on 4 vCPUs (AMD EPYC).", "r²SCAN+rVV10 relaxation (28 atoms, 12 k-points, 5 steps): 17 s on 16 vCPUs (AMD EPYC).", "r²SCAN+rVV10 single point with band energies, 3 runs (28 atoms, 12 k-points): from 15 s (bands at 12 k-points) to 50 s (bands at 72 k-points) on 16 vCPUs (AMD EPYC), summing to 84 s.", "r²SCAN+rVV10+SOC single point with band energies (28 atoms, 8 k-points, bands at 13 k-points): 61 s on 16 vCPUs (AMD EPYC).", "Together these used 54 vCPU-minutes."]}}